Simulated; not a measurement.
{"formula": "CsV2TeO8", "space_group": "P-3", "property": "electric field gradients and quadrupole couplings", "method": {"name": "r²SCAN", "program": "dft", "known_error": "In our tests on 74 crystals, 83 quadrupole couplings of various elements lay typically 10% from the measured ones, and within 25% four times in five, though small ones can be far off."}, "notes": ["The gradients are for atoms at rest. Vzz is the tensor's principal value of largest size. A coupling is the size of eQVzz/h, for the isotope's tabulated quadrupole moment Q (Stone, IAEA, INDC(NDS)-0833, 2021). A site's number counts its element's sites in the structure's order.", "Spin–orbit coupling is left out, which can move the gradients at and beside Te. In our tests it moved some heavy elements' by next to nothing, and Bi's in Bi₂Se₃ by over half."], "caution": "Some of these results are doubtful; see the notes after them.", "values": {"sites": {"Cs": {"Vzz_1e21_V_per_m2": 4.12, "asymmetry": 0.0, "isotope": "133Cs", "quadrupole_coupling_size_MHz": 0.341, "highest_NQR_line_MHz": 0.073}, "V": {"Vzz_1e21_V_per_m2": -1.33, "asymmetry": 0.0, "Vzz_axis": "along c (towards a neighbouring O)", "isotope": "51V", "quadrupole_coupling_size_MHz": 1.67, "highest_NQR_line_MHz": 0.358}, "Te": {"Vzz_1e21_V_per_m2": 0.41, "asymmetry": 0.0}, "O1": {"Vzz_1e21_V_per_m2": 0.43, "asymmetry": 0.0, "isotope": "17O", "quadrupole_coupling_size_MHz": 0.266, "highest_NQR_line_MHz": 0.08}, "O2": {"Vzz_1e21_V_per_m2": 10.4, "asymmetry": 0.32, "isotope": "17O", "quadrupole_coupling_size_MHz": 6.44, "highest_NQR_line_MHz": 1.89}}}, "structure": {"cell": {"a": 5.341, "c": 8.516}, "sites": [["Cs", "1a", 0, 0, 0], ["V", "2d", "1/3", "2/3", 0.2995], ["Te", "1b", 0, 0, 0.5], ["O", "2d", "1/3", "2/3", 0.1102], ["O", "6g", 0.0559, 0.326, 0.3636]], "relaxed_in": "r²SCAN", "starting_structure": "a calculated one from the Alexandria database"}, "ground_state": {"method": "r²SCAN", "program": "dft", "energy_above_hull_meV_per_atom": 63, "magnetic_order": "none"}, "notes_on_the_results": {"notes": ["By Löwdin's projections, V's d orbitals hold 3.27 electrons, and dxy + dx²−y² − (dxz + dyz)/2 − dz² is −0.15, with z along the axis of Vzz. These counts move charge from anions to cations, so they compare only between sites with like neighbours, and to about 0.03 electron. A positive imbalance makes Vzz more positive, but uneven p orbitals, which aren't counted, often outweigh it.", "At Cs, Te, O1 and O2, a coarser mesh of k-points may change the gradient by up to a quarter, or by 0.04 × 10²¹ V/m² where it is small.", "The remaining notes are on the crystal's structure and ground state.", "The ground state's Fermi level lies about 0.2 eV above a gap of about 2.4 eV, with 1 electron between them for every 12 atoms, and about 0.6 eV below a gap of about 0.6 eV, with 1 hole between them for every 12 atoms."]}, "run_times": {"this_property": ["r²SCAN single point with electric field gradients, 2 runs (12 atoms): 8 s (450 k-points) and 13 s (1,029 k-points) on 16 vCPUs (Intel Xeon).", "r²SCAN single point (12 atoms, 450 k-points): 10 s on 16 vCPUs (Intel Xeon).", "Together these used 8.3 vCPU-minutes."]}}